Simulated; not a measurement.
{"formula": "RhSbAs", "space_group": "P2_1/c", "property": "point defect", "of": {"defect": "As vacancy"}, "method": {"name": "HSE06 supercell at one k-point, with the atoms held where r²SCAN left them after a search in PBEsol, and corrected for its size", "program": "VASP 6.6.1, with our DFT code for the band gap and the permittivities, and pydefect 0.10.1 for the correction"}, "notes": ["Charges from +3 to −1 were calculated, in a supercell of 72 atoms whose images lie 11.7 Å apart. There, at one mean-value k-point, away from Γ, VASP relaxed eight defect structures with PBEsol, and then, with r²SCAN, the best at each charge that the defect held. A relaxation stops, often at its first step in the second functional, once it is predicted to gain under 4 meV more in the first or 8 meV in the second, and that gain is counted. One that runs out of steps may have up to 50 meV left. The size correction (after Kumagai and Oba) uses a static permittivity of 29 to 31 by axis, from our DFT code's perturbation theory with r²SCAN. That functional gives this crystal a direct gap of only 0.50 eV, so the permittivity is a rough one, from a coarse k-mesh that avoids the points of high symmetry.", "This method can miss carriers that trap themselves on low-spin Co in its oxides, so it may miss one on Rh here, and a shallow level may in truth be deep.", "A shallow level's depth isn't the hybrid's own, since the model takes its mass and permittivity from the study in r²SCAN."], "caution": "Some of these results are doubtful; see the notes after them.", "structure": {"cell": {"a": 6.384, "b": 6.352, "c": 6.433, "beta": 114.83}, "sites": [["Rh", "4e", 0.2152, 0.008, 0.2062], ["Sb", "4e", 0.3445, 0.6285, 0.134], ["As", "4e", 0.1524, 0.1368, 0.8252]], "relaxed_in": "r²SCAN", "starting_structure": "a calculated one from the Materials Project"}, "values": {"host_band_gap_eV": 0.59, "stable_charges": [0, -1], "transition_levels": [{"charges": "0/-1", "above_valence_band_eV": 0.0, "below_conduction_band_eV": 0.59, "kind": "shallow acceptor"}]}, "ground_state": {"method": "r²SCAN", "program": "our DFT code", "energy_above_hull_meV_per_atom": 0, "magnetic_order": "none"}, "notes_on_the_results": {"notes": ["VASP then ran HSE06 on two of the defect's structures and on the perfect cell, with the atoms held. Those are the states that were stable in r²SCAN or might become so, and the hybrid hasn't tested any other charge. The valence-band top is the perfect cell's highest level, moved by r²SCAN's step from its k-point to the true top, and the gap of 0.6 eV is HSE06's by our DFT code. These values leave out spin–orbit coupling, which narrows the ground state's gap by 0.03 eV.", "As the Fermi level rises through the gap, the defect's charge goes from 0 to −1. (0/−1) is shallow: no deeper state of its hole was found, and a hydrogen-like model with a calculated band mass of 0.43 free-electron masses binds it by under 0.01 eV. No positive state was found to be stable in the gap.", "Counting from the valence-band top, the study from r²SCAN's energies, in the same gap, has (0/−1) shallow, under 0.01 eV from the valence-band top by a hydrogen-like model.", "At a charge of −1, its 3 nearest Rh (at first 2.46 Å away) move about 0.15 Å outwards, and its nearest Sb (at first 2.67 Å away) moves about 0.3 Å inwards.", "In HSE06 some of the charge is in a band at a charge of 0, so that state is left out.", "These further numbers aren't settled. A state at a charge of 0 isn't counted, since some of the charge is in a band. If it is counted, then by HSE06's own states, at 0 and −1, (0/−1) lies 0.09 eV above the valence-band top. The energy of so spread a hole depends on the cell. At its one k-point, the perfect crystal's highest filled level lies 0.14 eV below the valence-band top, and the hole gains up to 0.09 eV by exchange with itself.", "The remaining notes are on the crystal's structure and ground state.", "In r²SCAN, a gap as narrow as this crystal's is often half the real one, or less."], "on_the_method": {"known_error": "This sort of defect wasn't checked systematically, but donors' levels deeper than 0.1 eV were 0.3 eV from measured ones on average, and anion vacancies' 0.5 eV."}}, "run_times": {"this_property": ["Our DFT code, r²SCAN single point (12 atoms, 40 k-points): 6 s on 4 vCPUs (AMD EPYC 9R45).", "Our DFT code, HSE06 single point with band energies (12 atoms, 72 k-points, bands at 8 k-points): 3.7 min on 16 vCPUs (AMD EPYC).", "Our DFT code, r²SCAN single point with band energies (12 atoms, 90 k-points, bands at 4 k-points): 15 s on 4 vCPUs (AMD EPYC).", "Our DFT code, r²SCAN DFPT permittivity and Born charges with their ground state (12 atoms, 36 k-points): 2.7 min on 16 vCPUs (AMD EPYC).", "Our DFT code, r²SCAN DFPT Γ-point phonons with their ground state (12 atoms, 36 k-points): 12 min on 16 vCPUs (AMD EPYC).", "pydefect, finite-size charge corrections, 8 runs: 2 to 3 s each on 4 vCPUs, summing to 17 s.", "Its runs, timed or not, include those on the perfect crystal, and the semilocal search for the defect's structures."]}}